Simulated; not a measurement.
{"series": "Exchange of hydroxide, oxide or water for H₄SiO₄, to give B(III) with n × silicate, at a net charge of 0", "what_changes": "the number of ligands, n", "about": "These values are gathered from the members' own records, and the series may have further members that aren't given here. A pair of members is compared in the methods that have both. The methods disagree on it if two put it in opposite orders, each by more than any stated margin, and it's otherwise too close to tell if one is within that margin. Signs are counted likewise. A percentage is null where the mean size is within the margin. Agreement between methods doesn't show that they're right.", "quantities": [{"quantity": "log₁₀ K of exchange, with 12 outer waters", "methods_and_checks": ["Single points in def2-TZVPD and SMD water, with any CCSD(T) in a local approximation (DLPNO) and near its basis limit, on B3LYP-D4's structures and vibrations of the lowest forms that a learned potential proposed, at 25 °C. Any CCSD(T) has ωB97M-V's outer waters. All methods share their arrangements, which scatter by about 6 kJ/mol a solute, so small differences between members may be chance. We found too few measured constants of this sort to check it. As a rough guide, this is the check of our binding constants. Against 553 binding constants that were measured, or follow from measured constants, ωB97M-V's values with 12 outer waters were 2.5 powers of ten off on average (50% of their mean size), with a mean error of +1.8."], "members": [{"member": "n = 1", "note": "[B(OH)₃] + H₄SiO₄ ⇌ [B(H₃SiO₄)(OH)₂] + H₂O.", "ωB97M-V": 0.3, "PBE0-D3(BJ)": 0.0, "r²SCAN-D4": 0.0, "CCSD(T)": 0.5}, {"member": "n = 2", "note": "[B(H₃SiO₄)(OH)₂] + H₄SiO₄ ⇌ [B(H₃SiO₄)₂(OH)] + H₂O.", "ωB97M-V": -2.1, "PBE0-D3(BJ)": -2.2, "r²SCAN-D4": -2.9, "CCSD(T)": -2.2}], "agreement": {"margin": 0.5, "all methods": {"on_each_member's_sign": {"agree": 1, "disagree": 0, "too_close_to_tell": 1}, "on_each_pair's_order": {"agree": 1, "disagree": 0}}, "PBE0-D3(BJ) against ωB97M-V": {"on_each_member's_sign": {"agree": 1, "disagree": 0, "too_close_to_tell": 1}, "on_each_pair's_order": {"agree": 1, "disagree": 0}, "mean_difference": -0.2, "mean_absolute_difference_as_percent_of_the_mean_size": 16.7, "mean_absolute_difference_in_changes_between_members_as_percent_of_their_mean_size": 8.3}, "r²SCAN-D4 against ωB97M-V": {"on_each_member's_sign": {"agree": 1, "disagree": 0, "too_close_to_tell": 1}, "on_each_pair's_order": {"agree": 1, "disagree": 0}, "mean_difference": -0.55, "mean_absolute_difference_as_percent_of_the_mean_size": 45.8, "mean_absolute_difference_in_changes_between_members_as_percent_of_their_mean_size": 20.8}, "CCSD(T) against ωB97M-V": {"on_each_member's_sign": {"agree": 1, "disagree": 0, "too_close_to_tell": 1}, "on_each_pair's_order": {"agree": 1, "disagree": 0}, "mean_difference": 0.05, "mean_absolute_difference_as_percent_of_the_mean_size": 12.5, "mean_absolute_difference_in_changes_between_members_as_percent_of_their_mean_size": 12.5}}}, {"quantity": "log₁₀ K of exchange, with no outer waters", "methods_and_checks": ["Single points in def2-TZVPD and SMD water, with any CCSD(T) in a local approximation (DLPNO) and near its basis limit, on B3LYP-D4's structures and vibrations of the lowest forms that a learned potential proposed, at 25 °C. Each species' form was chosen by ωB97M-V, allowing for outer waters, and so needn't be its lowest without them, or in another method. We found too few measured constants of this sort to check it. As a rough guide, this is the check of our binding constants. Against 553 binding constants that were measured, or follow from measured constants, ωB97M-V's values with no outer waters were 9.3 powers of ten off on average (185% of their mean size), with a mean error of +9.3."], "members": [{"member": "n = 1", "note": "[B(OH)₃] + H₄SiO₄ ⇌ [B(H₃SiO₄)(OH)₂] + H₂O.", "ωB97M-V": -1.6, "PBE0-D3(BJ)": -1.7, "r²SCAN-D4": -1.6, "LC-ωPBE-D3(BJ)": -1.6, "CCSD(T)": -1.4}, {"member": "n = 2", "note": "[B(H₃SiO₄)(OH)₂] + H₄SiO₄ ⇌ [B(H₃SiO₄)₂(OH)] + H₂O.", "ωB97M-V": -2.5, "PBE0-D3(BJ)": -2.0, "r²SCAN-D4": -2.1, "LC-ωPBE-D3(BJ)": -2.3, "CCSD(T)": -2.5}], "agreement": {"margin": 0.5, "all methods": {"on_each_member's_sign": {"agree": 2, "disagree": 0}, "on_each_pair's_order": {"agree": 0, "disagree": 0, "too_close_to_tell": 1}}, "PBE0-D3(BJ) against ωB97M-V": {"on_each_member's_sign": {"agree": 2, "disagree": 0}, "on_each_pair's_order": {"agree": 0, "disagree": 0, "too_close_to_tell": 1}, "mean_difference": 0.2, "mean_absolute_difference_as_percent_of_the_mean_size": 14.6, "mean_absolute_difference_in_changes_between_members_as_percent_of_their_mean_size": 66.7}, "r²SCAN-D4 against ωB97M-V": {"on_each_member's_sign": {"agree": 2, "disagree": 0}, "on_each_pair's_order": {"agree": 0, "disagree": 0, "too_close_to_tell": 1}, "mean_difference": 0.2, "mean_absolute_difference_as_percent_of_the_mean_size": 9.8, "mean_absolute_difference_in_changes_between_members_as_percent_of_their_mean_size": 44.4}, "LC-ωPBE-D3(BJ) against ωB97M-V": {"on_each_member's_sign": {"agree": 2, "disagree": 0}, "on_each_pair's_order": {"agree": 1, "disagree": 0}, "mean_difference": 0.1, "mean_absolute_difference_as_percent_of_the_mean_size": 4.9, "mean_absolute_difference_in_changes_between_members_as_percent_of_their_mean_size": 22.2}, "CCSD(T) against ωB97M-V": {"on_each_member's_sign": {"agree": 2, "disagree": 0}, "on_each_pair's_order": {"agree": 1, "disagree": 0}, "mean_difference": 0.1, "mean_absolute_difference_as_percent_of_the_mean_size": 4.9, "mean_absolute_difference_in_changes_between_members_as_percent_of_their_mean_size": 22.2}}}, {"quantity": "the product's shortest bond from the centre to that ligand, in Å", "methods_and_checks": ["B3LYP-D4 in C-PCM water, with no outer waters. Each species' form was chosen by ωB97M-V, allowing for outer waters, and so needn't be its lowest without them, or in another method."], "members": [{"member": "n = 1", "note": "In [B(H₃SiO₄)(OH)₂].", "B3LYP-D4": 1.374}, {"member": "n = 2", "note": "In [B(H₃SiO₄)₂(OH)].", "B3LYP-D4": 1.371}]}]}